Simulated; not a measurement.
{"formula": "K2Tl2CdF6", "space_group": "C2/m", "property": "relaxed structure and formation energy", "method": {"name": "r²SCAN", "program": "our DFT code", "known_error": "On oxides and halides in our tests, it missed measured formation enthalpies by 0.07 eV per atom and volumes by 1% on average. Its competing phases and elements may have used any of our builds. Put on one zero, their energies agreed within 0.13 meV per atom in nine of ten, but about one magnetic run in fifty ended in another state."}, "notes": ["A learned potential took the relaxation's first steps, and DFT finished it. No distortion of lower symmetry was looked for, except any that an order of spins or orbitals brings, so the crystal may be unstable against one.", "The values with spin–orbit coupling rest on a further run, with no atom moved. All the others leave it out. In our tests on six compounds, our DFT code and VASP differed by 0.01 eV per atom on average in the coupling's effect on the formation energy.", "The hull is built from a list of measured and predicted phases of these elements, in the same method. Most of those were relaxed by a learned potential and then loosely by DFT, which in a few left the potential's cell as it was.", "Without spin–orbit coupling, which lowers free atoms of Tl, Pb, Bi and Po, the cohesive energy is too high.", "A label such as F1 counts that element's sites, in the structure's order.", "The formation energy is relative to bcc K, hcp Tl, hcp Cd and F₂ molecules.", "Our list of phases has no other structure of this formula, so none was compared.", "Without spin–orbit coupling, the gap in r²SCAN of a halide of Tl or Pb is typically about 10% too narrow.", "With spin–orbit coupling a gap in r²SCAN is usually too narrow, so it needn't be nearer the real one than the gap without."], "structure": {"cell": {"a": 6.607, "b": 10.9, "c": 6.489, "beta": 107.33}, "sites": [["K", "4g", 0, 0.3442, 0], ["Tl", "4h", 0, 0.1749, 0.5], ["Cd", "2a", 0, 0, 0], ["F", "4i", 0.1997, 0, 0.7687], ["F", "8j", 0.2002, 0.1502, 0.1929]], "relaxed_in": "r²SCAN", "before_relaxation": {"source": "a calculated one from the Alexandria database", "space_group": "C2/m", "cell": {"a": 6.692, "b": 11.123, "c": 6.635, "beta": 107.35}, "sites": [["K", "4g", 0, 0.3428, 0], ["Tl", "4h", 0, 0.172, 0.5], ["Cd", "2a", 0, 0, 0], ["F", "4i", 0.2031, 0, 0.7727], ["F", "8j", 0.2, 0.1504, 0.1952]]}}, "values": {"formation_energy_eV_per_atom": -2.401, "energy_above_hull_meV_per_atom": 46, "cohesive_energy_eV_per_atom": 3.51, "band_gap_eV": 4.01, "gap_is_direct": true, "least_direct_gap_eV": 4.01, "density_g_per_cm3": 5.31, "volume_Å3_per_atom": 20.28, "magnetic_order": "none", "formation_energy_with_spin_orbit_eV_per_atom": -2.367, "band_gap_with_spin_orbit_eV": 3.85, "least_direct_gap_with_spin_orbit_eV": 3.88, "dimensions_of_bonding": 3, "is_polar": false, "nearest_neighbours_Å": {"Cd–F": 2.24, "K–F": 2.61, "Tl–F": 2.65}, "neighbours": {"K": "6 F (2 at 2.61, 2 at 2.64 and 2 at 2.70 Å) [KF₆ octahedron, angles 72 to 105°]", "Tl": "6 F (2 at 2.65, 2 at 2.71 and 2 at 3.03 Å)", "Cd": "6 F (4 at 2.24 and 2 at 2.27 Å) [CdF₆ octahedron, angles 86 to 94°]", "F1": "1 Cd at 2.27 Å, 2 Tl at 2.65 Å and 2 K at 2.70 Å", "F2": "1 Cd at 2.24 Å, 2 K at 2.61 and 2.64 Å and 2 Tl at 2.71 and 3.03 Å"}, "shortest_distances_of_other_pairs_Å": {"K–K": 3.4, "Tl–Tl": 3.69, "K–Cd": 3.71, "K–Tl": 3.73, "Tl–Cd": 3.76}, "lowest_mixture_of_other_formulas": [{"formula": "KCdF3", "space_group": "Pnma", "share_of_atoms": 0.455, "formation_energy_eV_per_atom": -2.707, "structure_is_from": "the Materials Project"}, {"formula": "TlF", "space_group": "Pbcm", "share_of_atoms": 0.364, "formation_energy_eV_per_atom": -1.882, "structure_is_from": "the Materials Project"}, {"formula": "KF", "space_group": "Fm-3m", "share_of_atoms": 0.182, "formation_energy_eV_per_atom": -2.929, "structure_is_from": "the Materials Project"}], "energy_above_that_mixture_meV_per_atom": 46}, "notes_on_the_results": {"notes": ["Through its 6 F, Tl shares edges with 3 Tl and 2 Cd, and corners with 2 Cd. Through its 6 F, Cd shares edges with 4 Tl, and corners with 4 Tl. That count leaves out K.", "No moments survive from a start with parallel spins.", "The band gap is direct, at the zone-boundary point k = (0, 0, 0.5). Here k is in the reciprocal axes of the conventional cell."]}, "run_times": {"relaxation_and_ground_state": ["The learned potential PET-MAD, first guess at the structure, which DFT may not use (11 atoms): 8 s on 4 vCPUs (AMD EPYC).", "Our DFT code, r²SCAN single point, 3 runs (11 atoms): from 8 s (192 k-points) to 14 s (45 k-points, spin-polarised) on 4 vCPUs, summing to 30 s.", "Our DFT code, r²SCAN relaxation (11 atoms, 45 k-points, 4 steps): 17 s on 4 vCPUs (Intel Xeon).", "Our DFT code, r²SCAN single point with band energies, 2 runs (11 atoms, 45 k-points): 12 s (bands at 5 k-points) and 24 s (bands at 75 k-points) on 4 vCPUs (Intel Xeon).", "Our DFT code, r²SCAN+SOC single point with band energies, 2 runs (11 atoms, 3×3×3 k-mesh): 7 s (bands at 11 k-points) and 9 s (with a search for the band edges over many further k-points) on 16 vCPUs (Intel Xeon).", "Together these used 10 vCPU-minutes."]}}